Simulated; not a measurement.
{"formula": "Nb2Ni2In", "space_group": "P4_2/mnm", "property": "electric field gradients and quadrupole couplings", "method": {"name": "r²SCAN", "program": "our DFT code", "known_error": "In our tests on 74 crystals, 83 quadrupole couplings of various elements lay typically 10% from the measured ones, and within 25% four times in five, though small ones can be far off."}, "notes": ["The gradients are for atoms at rest. Vzz is the tensor's principal value of largest size. A coupling is the size of eQVzz/h, for the isotope's tabulated quadrupole moment Q (Stone, IAEA, INDC(NDS)-0833, 2021). A site's number counts its element's sites in the structure's order.", "Spin–orbit coupling is left out, which can move the gradients at and beside In. In our tests it moved some heavy elements' by next to nothing, and Bi's in Bi₂Se₃ by over half.", "The gradient at Ni is less sure than the known error says. In our repeats of gradients over 0.3 × 10²¹ V/m² that passed our other checks, our DFT code's and VASP's sizes differed by over a quarter at 17 of 48 sites of Ni and 12 of 44 of Ir, against 4% of all others."], "caution": "Some of these results are doubtful; see the notes after them.", "structure": {"cell": {"a": 6.896, "c": 6.426}, "sites": [["Nb", "4f", 0.1445, 0.1445, 0], ["Nb", "4g", 0.3058, 0.6942, 0], ["Ni", "8j", 0.3738, 0.3738, 0.1976], ["In", "4d", 0, 0.5, 0.25]], "relaxed_in": "r²SCAN", "starting_structure": "a guess, made by putting other elements into another crystal's structure, and relaxing or resizing it with learned potentials"}, "values": {"sites": {"Nb1": {"Vzz_1e21_V_per_m2": 6.53, "asymmetry": 0.32, "isotope": "93Nb", "quadrupole_coupling_size_MHz": 50.5, "highest_NQR_line_MHz": 8.35}, "Nb2": {"Vzz_1e21_V_per_m2": 11.0, "asymmetry": 0.33, "isotope": "93Nb", "quadrupole_coupling_size_MHz": 85.3, "highest_NQR_line_MHz": 14.1}, "Ni": {"Vzz_1e21_V_per_m2": -1.88, "asymmetry": 0.54, "isotope": "61Ni", "quadrupole_coupling_size_MHz": 7.37, "highest_NQR_line_MHz": 3.86}, "In": {"Vzz_1e21_V_per_m2": 10.7, "asymmetry": 0.0, "Vzz_axis": "along c", "isotope": "115In", "quadrupole_coupling_size_MHz": 200, "highest_NQR_line_MHz": 33.3}}}, "ground_state": {"method": "r²SCAN", "program": "our DFT code", "energy_above_hull_meV_per_atom": 0, "magnetic_order": "none"}, "notes_on_the_results": {"notes": ["By Löwdin's projections, In's p orbital along the axis of Vzz holds 0.74 electrons, and the two across it 0.92 each on average. These counts move charge from anions to cations, so they compare only between sites with like neighbours, and to about 0.03 electron. In our tests an imbalance of under 0.2 electron followed the gradient poorly.", "At Nb1, Nb2 and Ni, a coarser mesh of k-points may change the gradient by up to a quarter, or by 0.04 × 10²¹ V/m² where it is small."]}, "run_times": {"this_property": ["Our DFT code, r²SCAN single point with electric field gradients, 2 runs (20 atoms): 23 s (288 k-points) and 29 s (600 k-points) on 16 vCPUs (Intel Xeon).", "Our DFT code, r²SCAN single point (20 atoms, 288 k-points): 31 s on 16 vCPUs (Intel Xeon).", "Together these used 22 vCPU-minutes."]}}